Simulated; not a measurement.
{"formula": "KSrMoF6", "space_group": "P-31c", "property": "orbital make-up of the electronic states", "method": {"name": "r²SCAN+U (U = 2.7 eV on Mo), with Löwdin's projections of the states", "program": "our DFT code", "known_error": "In our tests on eleven compounds of Cr to Ni, VASP's U, which acts on other orbitals than our DFT code's, gave the d states 1 to 9 points more of the valence edge, in one made the lowest empty state another band's, and moved the d states' centre up by up to 0.4 eV and the anion's p down by up to 0.6 in the five where those were compared, while another choice of orbitals often changes a share by 10 to 60% of itself."}, "notes": ["Our DFT code projects the states on free atoms' orbitals, made orthogonal by Löwdin's method, and our own script averages over energy, so counts and shares are approximate.", "A shell's centre is the mean energy of the middle 80% of its filled states, over all its element's atoms, and its marks are the means around their 10% and 90% points. Its count includes its share of the bonds, so a formally empty shell has one too.", "What a shell has below the lowest energy that is counted, as in the 2s bands of N, O and F, is left out, so its count can be short.", "Energies are from the valence-band top, and states are counted down to −12 eV, or −17 for K 3p. A shell may have gaps between its marks, so its centre is a mean and needn't be a level. Weight in a distant band can pull a mark far out, and the centre too.", "The U lowers the filled states of the shell that it acts on and raises the empty ones, so these figures depend on its size.", "The shares of the highest filled and the lowest empty state are means over any states that are degenerate with them. Those within 0.3 eV can differ, since a flatter band nearby can outweigh that state.", "The empty d shell of Sr is projected on for the shares, and not for the counts.", "The d shell of Sr is wide enough to take in part of the neighbours' states, so its weight in the filled states can be too high.", "The remaining notes are on the crystal's structure and ground state.", "The gap in r²SCAN+U may be too narrow, but a U on Mo or W can also open a gap in a crystal that is really a metal.", "r²SCAN+U can choose the wrong magnetic order, or give one to a crystal that really has none."], "caution": "Some of these results are doubtful; see the notes after them.", "values": {"filled_shells": {"K 3p": {"electrons_per_atom": 6.0, "centre_eV": -11.84, "lower_mark_eV": -11.9, "upper_mark_eV": -11.8}, "Mo 4d": {"electrons_per_atom": 3.8, "centre_eV": -2.36, "lower_mark_eV": -5.4, "upper_mark_eV": 0.0}, "F 2p": {"electrons_per_atom": 5.7, "centre_eV": -4.05, "lower_mark_eV": -5.2, "upper_mark_eV": -3.2}}, "shares_within_0.3_eV_of_the_valence_band_top_percent": {"Mo 4d": 68, "F 2p": 29, "Sr 4d": 1, "the rest": 2}, "shares_within_0.3_eV_of_the_conduction_band_bottom_percent": {"Sr 4d": 2, "Mo 4d": 2, "F 2p": 1, "the rest": 94}, "shares_of_the_highest_filled_state_percent": {"Mo 4d": 66, "F 2p": 31, "the rest": 2}, "shares_of_the_lowest_empty_state_percent": {"Sr 4d": 2, "the rest": 98}, "other_spins_edge_below_the_valence_band_top_eV": 3.08, "other_spins_edge_above_the_conduction_band_bottom_eV": 0.16, "top_and_bottom_have_opposite_spins": false}, "structure": {"cell": {"a": 6.181, "c": 9.786}, "sites": [["K", "2b", 0, 0, 0], ["Sr", "2c", "1/3", "2/3", 0.25], ["Mo", "2d", "2/3", "1/3", 0.25], ["F", "12i", 0.0425, 0.3854, 0.6396]], "relaxed_in": "r²SCAN+U (U = 2.7 eV on Mo)", "starting_structure": "a calculated one from the Alexandria database"}, "ground_state": {"method": "r²SCAN+U", "program": "our DFT code", "energy_above_hull_meV_per_atom": 54, "magnetic_order": "ferromagnetic", "kind_of_order_is_decided_in_this_method": false}, "notes_on_the_results": {"notes": ["The highest energy at which K 3p holds most of the states is −11.80 eV, and the next band begins 6.20 eV above that.", "The rest of the states lies in shells that aren't named, such as most elements' outer s, or in no orbital, as between the atoms. At the conduction-band bottom it is so large that the named shells are a poor description. Most metals' empty p shells aren't projected on, so their neighbours' counts and shares take in part of that weight.", "The remaining notes are on the crystal's structure and ground state.", "The magnetic order is undecided, since the lowest states are too close to rank with confidence.", "The gap depends on the order: in r²SCAN+U and on the same k-points, another state, with opposed spins and no net moment, has a gap that is 0.11 eV wider."]}, "run_times": {"this_property": ["Our DFT code, r²SCAN+U single point with density of states, 2 runs (18 atoms, 75 k-points, 726-point k-mesh for the density of states, spin-polarised): 21 to 50 s each on 16 vCPUs.", "Of these, the runs added for the analysis of the shells (methods run: r²SCAN+U) used 13 vCPU-minutes.", "Of these, the runs added for the analysis of the band edges (methods run: r²SCAN+U) used 5.6 vCPU-minutes.", "A calculation may also rest on runs that weren't added for it."]}}